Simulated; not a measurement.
{"formula": "FeTa2O6", "space_group": "P2", "property": "relaxed structure and formation energy", "method": {"name": "r²SCAN+U (U = 2.5 eV on Fe)", "program": "dft", "known_error": "On oxides and halides with a U in our tests, it missed measured formation enthalpies by 0.03 eV per atom and volumes by 1% on average. Its competing phases and elements may have used any of our builds. Put on one zero, their energies agreed within 0.13 meV per atom in nine of ten, but about one magnetic run in fifty ended in another state."}, "notes": ["A learned potential took the relaxation's first steps, and DFT finished it. No distortion of lower symmetry was looked for, except any that an order of spins or orbitals brings, so the crystal may be unstable against one.", "The values with spin–orbit coupling rest on a further run, with no atom moved and the spins started along c. All the others leave it out.", "The hull is built from a list of measured and predicted phases of these elements, in the same method. Most of those were relaxed by a learned potential and then loosely by DFT, which in a few left the potential's cell as it was.", "The energies of the metals with a U, and of O₂, F₂ and Cl₂, each have a shift that is fitted to measured formation enthalpies.", "A label such as Fe1 counts that element's sites, in the structure's order.", "The formation energy is relative to Fe's fitted energy, bcc Ta and O₂'s fitted energy.", "The relaxed crystal is itself among the listed phases, one from the Materials Project.", "In our tests on oxides, the gap in r²SCAN with a U missed measured ones by 0.5 eV on average, and was about as often too wide as too narrow.", "r²SCAN+U can choose the wrong magnetic order, or give one to a crystal that really has none."], "caution": "Some of these results are doubtful; see the notes after them.", "values": {"formation_energy_eV_per_atom": -2.86, "energy_above_hull_meV_per_atom": 7, "band_gap_eV": 1.6, "gap_is_direct": false, "least_direct_gap_eV": 1.67, "density_g_per_cm3": 8.13, "volume_Å3_per_atom": 11.65, "magnetic_order": "ferrimagnetic", "kind_of_order_is_decided_in_this_method": false, "net_moment_μB_per_formula_unit": 0.0, "formation_energy_with_spin_orbit_eV_per_atom": -2.857, "band_gap_with_spin_orbit_eV": 1.59, "dimensions_of_bonding": 3, "is_polar": true, "nearest_neighbours_Å": {"Ta–O": 1.85, "Fe–O": 2.0}, "neighbours": {"Fe1, Fe2, Fe3 and Fe4": "6 O at 2.00 to 2.24 Å [FeO₆ octahedron, uneven bonds, angles 77 to 105°]", "Ta1, Ta2, Ta7 and Ta8": "6 O at 1.85 to 2.20 Å [TaO₆ octahedron, uneven bonds, angles 74 to 98°]", "Ta3, Ta4, Ta5 and Ta6": "6 O at 1.96 to 2.02 Å [TaO₆ octahedron, angles 78 to 97°]", "O1, O2, O17 and O18": "2 Ta at 1.96 to 2.10 Å and 1 Fe at 2.08 to 2.14 Å", "O3 and O15": "3 Ta at 2.03 to 2.20 Å", "O4 and O16": "1 Ta at 1.85 Å and 2 Fe at 2.00 to 2.17 Å", "O5, O6, O7, O8, O9, O10, O11, O12, O13 and O14": "2 Ta at 1.92 to 2.00 Å and 1 Fe at 2.15 to 2.24 Å"}, "shortest_distances_of_other_pairs_Å": {"Fe–Ta": 2.91, "Ta–Ta": 3.11, "Fe–Fe": 3.65}, "lowest_mixture_of_other_formulas": [{"formula": "Ta2O5", "space_group": "C2/c", "share_of_atoms": 0.583, "formation_energy_eV_per_atom": -3.196, "structure_is_by_analogy": true}, {"formula": "Fe4Ta2O9", "space_group": "C2", "share_of_atoms": 0.417, "formation_energy_eV_per_atom": -2.294, "structure_is_from": "the Materials Project"}], "energy_above_that_mixture_meV_per_atom": -40}, "measured": ["Measured on FeTa2O6 (tapiolite, P42/mnm): density 7.9 g/cm³.", "Measured on FeTa2O6 (tapiolite, P42/mnm): density 7.9 g/cm³ (298 K).", "Measured on Ta2FeO6 (P42/mnm): volume 11.58 Å³/atom (diffraction).", "Measured on Ta2FeO6 (P42/mnm): volume 11.52 Å³/atom (diffraction)."], "structure": {"cell": {"a": 4.765, "b": 9.257, "c": 14.265, "beta": 90}, "sites": [["Fe", "1a", 0, 0, 0], ["Fe", "1d", 0.5, 0.164, 0.5], ["Fe", "2e", 0.0075, 0.6639, 0.3313], ["Fe", "2e", 0.4911, 0.166, 0.8362], ["Ta", "1a", 0, 0.3146, 0], ["Ta", "1a", 0, 0.6692, 0], ["Ta", "1d", 0.5, 0.4971, 0.5], ["Ta", "1d", 0.5, 0.8327, 0.5], ["Ta", "2e", 0.0045, 0.333, 0.666], ["Ta", "2e", 0.0025, 0.9948, 0.6667], ["Ta", "2e", 0.4929, 0.4944, 0.1689], ["Ta", "2e", 0.494, 0.8428, 0.8347], ["O", "2e", 0.1896, 0.1639, 0.3951], ["O", "2e", 0.1893, 0.1643, 0.7296], ["O", "2e", 0.1973, 0.5039, 0.0658], ["O", "2e", 0.2023, 0.1811, 0.069], ["O", "2e", 0.2057, 0.4841, 0.7354], ["O", "2e", 0.2074, 0.8112, 0.069], ["O", "2e", 0.2052, 0.8422, 0.7345], ["O", "2e", 0.2086, 0.8459, 0.4019], ["O", "2e", 0.2075, 0.4824, 0.4024], ["O", "2e", 0.2874, 0.9836, 0.2331], ["O", "2e", 0.2911, 0.3461, 0.2345], ["O", "2e", 0.2939, 0.3439, 0.5687], ["O", "2e", 0.2931, 0.9842, 0.5688], ["O", "2e", 0.2937, 0.3533, 0.9041], ["O", "2e", 0.2958, 0.6642, 0.8977], ["O", "2e", 0.3029, 0.9813, 0.9035], ["O", "2e", 0.3095, 0.6642, 0.5624], ["O", "2e", 0.3247, 0.6621, 0.2312]], "relaxed_in": "r²SCAN+U (U = 2.5 eV on Fe)", "before_relaxation": {"source": "a calculated one from the Materials Project", "space_group": "P2", "cell": {"a": 4.82, "b": 9.327, "c": 14.439, "beta": 90.03}, "sites": [["Fe", "1a", 0, 0, 0], ["Fe", "1d", 0.5, 0.1658, 0.5], ["Fe", "2e", 0.0066, 0.6647, 0.331], ["Fe", "2e", 0.4949, 0.1669, 0.8349], ["Ta", "1a", 0, 0.3151, 0], ["Ta", "1a", 0, 0.6697, 0], ["Ta", "1d", 0.5, 0.4982, 0.5], ["Ta", "1d", 0.5, 0.834, 0.5], ["Ta", "2e", 0.003, 0.3335, 0.6656], ["Ta", "2e", 0.0043, 0.9949, 0.6668], ["Ta", "2e", 0.4951, 0.4948, 0.1686], ["Ta", "2e", 0.4958, 0.8432, 0.835], ["O", "2e", 0.1883, 0.1649, 0.3949], ["O", "2e", 0.1896, 0.1651, 0.7287], ["O", "2e", 0.1966, 0.5054, 0.0654], ["O", "2e", 0.1988, 0.1815, 0.0693], ["O", "2e", 0.2048, 0.4841, 0.736], ["O", "2e", 0.2055, 0.8131, 0.0691], ["O", "2e", 0.2065, 0.8438, 0.7345], ["O", "2e", 0.2074, 0.8467, 0.4022], ["O", "2e", 0.2086, 0.4834, 0.402], ["O", "2e", 0.2864, 0.983, 0.2339], ["O", "2e", 0.2907, 0.3478, 0.2344], ["O", "2e", 0.293, 0.3461, 0.5687], ["O", "2e", 0.2942, 0.985, 0.5686], ["O", "2e", 0.2952, 0.3534, 0.9046], ["O", "2e", 0.2972, 0.6656, 0.8981], ["O", "2e", 0.3059, 0.9826, 0.9027], ["O", "2e", 0.3108, 0.6653, 0.5621], ["O", "2e", 0.3248, 0.662, 0.2299]]}}, "notes_on_the_results": {"notes": ["Through its 6 O, Fe1 shares edges with 2 Ta, and corners with 4 Fe (Fe–O–Fe 123 to 125°) and 4 Ta. Through their 6 O, Fe2 and Fe3 each share edges with 2 Ta, and corners with 8 Ta. Through its 6 O, Fe4 shares edges with 2 Ta, and corners with 2 Fe (Fe–O–Fe 123 to 125°) and 6 Ta. Through its 6 O, each Ta shares edges with 1 Fe and 1 Ta, and corners with 0 to 4 Fe and 4 to 8 Ta (Ta–O–Ta 125 to 148°).", "The crystal lies 7 meV per atom above another structure of this formula, a measured one (COD 9012189) in space group P4_2/mnm. That structure has a formation energy of −2.867 eV per atom and 11.6 Å³ per atom, and is listed with 18 atoms in its primitive cell. On its own mesh of k-points, that structure's gap is 2.0 eV in r²SCAN+U (a full calculation may find another magnetic order, and a gap that differs by about 1 eV).", "The magnetic order is undecided, since the lowest states are too close to rank with confidence.", "Occupations of the d shells' natural orbitals, out of 1 for each spin, with U = 2.5 eV on Fe: Fe1, majority 1.00 × 2, 0.99 × 2, 0.98 and minority 0.95, 0.13, 0.08, 0.04 × 2; Fe2, majority 1.00 × 2, 0.99 × 3 and minority 0.96, 0.12, 0.08, 0.03 × 2; Fe3, majority 1.00 × 2, 0.99 × 3 and minority 0.96, 0.11, 0.08, 0.03 × 2; Fe4, majority 1.00 × 2, 0.99 × 2, 0.98 and minority 0.96, 0.13, 0.08, 0.04, 0.03.", "The electrons with a U may settle in several states, and this is the lowest that a search found in this cell.", "The band gap runs from the top of the valence bands at the zone-boundary point k = (0.5, 0.5, 0) in the spin of the negative moments to the bottom of the conduction bands at the zone-boundary point k = (0, 0, 0.5) in the other. The least direct gap within one spin lies at the zone-boundary point k = (0, 0.5, 0.5). Here k is in the reciprocal axes of the conventional cell."]}, "run_times": {"relaxation_and_ground_state": ["The learned potential PET-OMat, first guess at the structure, which DFT may not use (54 atoms): 16 s on 4 vCPUs (AMD EPYC).", "r²SCAN+U single point, 55 runs: from 12 s (54 atoms, 16 k-points, spin-polarised, light settings) to 8.8 min (108 atoms, 32 k-points, spin-polarised) on 16 vCPUs, summing to 82 min.", "r²SCAN+U search for the lowest filling of the orbitals, 2 runs (54 atoms, 6 k-points, spin-polarised, light settings): 44 s to 8.8 min each on 16 vCPUs (Intel Xeon).", "r²SCAN+U relaxation (54 atoms, 16 k-points, spin-polarised, 7 steps): 2.3 min on 16 vCPUs (Intel Xeon).", "r²SCAN+U single point with band energies, 3 runs (54 atoms, spin-polarised): from 67 s (12 k-points, bands at 13 k-points) to 11 min (64 k-points, bands at 91 k-points) on 16 vCPUs (Intel Xeon), summing to 21 min.", "r²SCAN+U+SOC single point with band energies (54 atoms, 12 k-points, bands at 13 k-points): 5.7 min on 16 vCPUs (Intel Xeon).", "Together these used 32 vCPU-hours."]}}